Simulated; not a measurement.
{"formula": "BaAl4Se7", "space_group": "Pc", "property": "the gap and the moments in a hybrid functional", "method": {"name": "a hybrid functional, starting from the crystal as relaxed in r²SCAN+rVV10", "program": "dft", "settings": {"hybrid": "r2SCANh"}, "run_in": "r²SCANh", "as_run": ["The DFT code calculated the crystal as relaxed in r²SCAN+rVV10, with no atom moved, in r²SCANh, which has 10% exact exchange at every range, with the rest of exchange and correlation from r²SCAN."], "in_general": "Bands and any moments are made self-consistent in the hybrid from the ground state's magnetic order, with atoms held and without spin–orbit coupling. The less a crystal screens, the more exact exchange it needs. In our tests against 125 nonmagnetic solids' measured gaps, HSE06 was mostly nearer where PBE0 gave under 5 eV, which averaged 0.5 too wide. PBE0 was nearer above. Beyond 6.5 eV both fell short. The DFT code gives the levels and the moments, and our own scripts find the band edges among them."}, "notes": ["The DFT code calculated the crystal as relaxed in r²SCAN+rVV10, with no atom moved, in r²SCANh, which has 10% exact exchange at every range, with the rest of exchange and correlation from r²SCAN."], "structure": {"cell": {"a": 7.652, "b": 6.523, "c": 14.704, "beta": 121.17}, "sites": [["Ba", "2a", 0, 0.1444, 0], ["Al", "2a", 0.0739, 0.3452, 0.3184], ["Al", "2a", 0.3296, 0.1345, 0.8209], ["Al", "2a", 0.559, 0.338, 0.3051], ["Al", "2a", 0.5652, 0.4882, 0.0445], ["Se", "2a", 0.0025, -0.0003, 0.2673], ["Se", "2a", 0.2393, 0.394, 0.5025], ["Se", "2a", 0.2402, 0.4791, 0.739], ["Se", "2a", 0.4703, 0.0125, 0.2253], ["Se", "2a", 0.5596, 0.1358, 0.0061], ["Se", "2a", 0.7481, 0.4745, 0.7401], ["Se", "2a", 0.7788, 0.3522, 0.4913]], "relaxed_in": "r²SCAN+rVV10", "starting_structure": "a measured one from the Crystallography Open Database"}, "values": {"band_gap_by_r²SCANh_in_eV": 3.48}, "notes_on_the_results": {"notes": ["Band gap (r²SCANh): 3.48 eV, direct, at the zone-boundary point k = (0, 0.5, 0). r²SCAN+rVV10's own gap is 2.89 eV, and direct. Here k is in the reciprocal axes of the conventional cell."]}, "run_times": {"this_calculation": ["r²SCANh single point with band energies (24 atoms, 18 k-points, bands at 7 k-points): 66 s on 32 vCPUs (AMD EPYC)."]}}